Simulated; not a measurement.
{"formula": "Y2RuRh", "space_group": "P4/mmm", "property": "orbital make-up of the electronic states", "method": {"name": "r²SCAN, with Löwdin's projections of the states", "program": "our DFT code", "known_error": "In our tests on 61 crystals, our DFT code and VASP agreed within 0.05 eV on a centre and 1 point on a share nine times in ten, but another choice of orbitals often changes a share by 10 to 60% of itself, and typically moves a centre by 0.1 eV, or by 0.3 for an early metal's d and 0.7 for a metal's p."}, "notes": ["Our DFT code projects the states on free atoms' orbitals, made orthogonal by Löwdin's method, and our own script averages over energy, so counts and shares are approximate.", "A shell's centre is the mean energy of the middle 80% of its filled states, over all its element's atoms, and its marks are the means around their 10% and 90% points. Its count includes its share of the bonds, so a formally empty shell has one too.", "Energies are from the Fermi level, and states are counted down to −12 eV, or −17 for Y 4d. A shell may have gaps between its marks, so its centre is a mean and needn't be a level. Weight in a distant band can pull a mark far out, and the centre too.", "Densities of states are of both spins, and are converged to about 5%, except beside narrow peaks and in dips. Those at the Fermi level are averaged over about 0.1 eV, so beside a steep edge they take in its tail.", "The rest of the states lies in shells that aren't named, such as most elements' outer s, or in no orbital, as between the atoms. Most metals' empty p shells aren't projected on, so their neighbours' counts and shares take in part of that weight.", "The d shell of Y is wide enough to take in part of the neighbours' states, so its weight in the filled states and at the Fermi level can be too high."], "structure": {"cell": {"a": 4.804, "c": 3.411}, "sites": [["Y", "2e", 0, 0.5, 0.5], ["Ru", "1a", 0, 0, 0], ["Rh", "1c", 0.5, 0.5, 0]], "relaxed_in": "r²SCAN", "starting_structure": "a calculated one from the Open Quantum Materials Database"}, "values": {"filled_shells": {"Y 4d": {"electrons_per_atom": 2.0, "centre_eV": -2.06, "lower_mark_eV": -3.3, "upper_mark_eV": -0.6}, "Ru 4d": {"electrons_per_atom": 7.5, "centre_eV": -1.47, "lower_mark_eV": -2.8, "upper_mark_eV": -0.6}, "Rh 4d": {"electrons_per_atom": 8.4, "centre_eV": -2.26, "lower_mark_eV": -3.1, "upper_mark_eV": -1.1}}, "states_at_the_fermi_level_per_eV_per_atom": 0.44, "mean_states_per_eV_per_atom_in_ranges_from_the_fermi_level": {"−1.5 to 0 eV": 1.27, "−0.3 to 0 eV": 0.52, "0 to 0.3 eV": 0.39, "0 to 1.5 eV": 0.43}, "shares_at_the_fermi_level_percent": {"Y 4d": 35, "Ru 4d": 25, "Rh 4d": 16, "the rest": 24}, "states_at_the_fermi_level_per_eV_per_atom_of_its_element": {"Y 4d": 0.31, "Ru 4d": 0.44, "Rh 4d": 0.27}}, "ground_state": {"method": "r²SCAN", "program": "our DFT code", "energy_above_hull_meV_per_atom": 6, "magnetic_order": "none"}, "notes_on_the_results": {"notes": ["Within 1.5 eV of the Fermi level the density of states, per eV and atom and averaged over about 0.1 eV, is highest (1.85) at −1.10 eV. Within 1.5 eV of the Fermi level it is lowest (0.30) at +0.40 eV."]}, "run_times": {"this_property": ["Our DFT code, r²SCAN single point with density of states (4 atoms, 640 k-points, 3,724-point k-mesh for the density of states): 34 s on 4 vCPUs (Intel Xeon)."]}}